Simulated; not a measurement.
{"formula": "Ca2YCu2", "space_group": "P4/mbm", "property": "orbital make-up of the electronic states", "method": {"name": "r²SCAN, with Löwdin's projections of the states", "program": "our DFT code", "known_error": "In our tests on 61 crystals, our DFT code and VASP agreed within 0.05 eV on a centre and 1 point on a share nine times in ten, but another choice of orbitals often changes a share by 10 to 60% of itself, and typically moves a centre by 0.1 eV, or by 0.3 for an early metal's d and 0.7 for a metal's p."}, "notes": ["Our DFT code projects the states on free atoms' orbitals, made orthogonal by Löwdin's method, and our own script averages over energy, so counts and shares are approximate.", "A shell's centre is the mean energy of the middle 80% of its filled states, over all its element's atoms, and its marks are the means around their 10% and 90% points. Its count includes its share of the bonds, so a formally empty shell has one too.", "Energies are from the Fermi level, and states are counted down to −12 eV, or −17 for Y 4d. A shell may have gaps between its marks, so its centre is a mean and needn't be a level. Weight in a distant band can pull a mark far out, and the centre too.", "Densities of states are of both spins, and are converged to about 5%, except beside narrow peaks and in dips. Those at the Fermi level are averaged over about 0.1 eV, so beside a steep edge they take in its tail.", "The rest of the states lies in shells that aren't named, such as most elements' outer s, or in no orbital, as between the atoms. Most metals' empty p shells aren't projected on, so their neighbours' counts and shares take in part of that weight.", "The empty d shell of Ca is projected on for the shares, and not for the counts.", "The d shells of Ca and Y are wide enough to take in part of the neighbours' states, so their weight in the filled states and at the Fermi level can be too high."], "structure": {"cell": {"a": 7.459, "c": 4.5}, "sites": [["Ca", "4g", 0.1702, 0.6702, 0], ["Y", "2b", 0, 0, 0.5], ["Cu", "4h", 0.3841, 0.8841, 0.5]], "relaxed_in": "r²SCAN", "starting_structure": "a calculated one from the Alexandria database"}, "values": {"filled_shells": {"Y 4d": {"electrons_per_atom": 2.4, "centre_eV": -1.22, "lower_mark_eV": -3.3, "upper_mark_eV": -0.2}, "Cu 3d": {"electrons_per_atom": 9.8, "centre_eV": -3.01, "lower_mark_eV": -3.4, "upper_mark_eV": -2.5}}, "states_at_the_fermi_level_per_eV_per_atom": 0.6, "mean_states_per_eV_per_atom_in_ranges_from_the_fermi_level": {"−1.5 to 0 eV": 0.54, "−0.3 to 0 eV": 0.75, "0 to 0.3 eV": 0.52, "0 to 1.5 eV": 0.94}, "shares_at_the_fermi_level_percent": {"Y 4d": 39, "Ca 3d": 23, "Cu 3d": 3, "the rest": 34}, "states_at_the_fermi_level_per_eV_per_atom_of_its_element": {"Ca 3d": 0.35, "Y 4d": 1.19, "Cu 3d": 0.05}}, "ground_state": {"method": "r²SCAN", "program": "our DFT code", "energy_above_hull_meV_per_atom": 92, "magnetic_order": "none"}, "notes_on_the_results": {"notes": ["Within 1.5 eV of the Fermi level the density of states, per eV and atom and averaged over about 0.1 eV, is highest (1.22) at +0.80 eV. Within 1.5 eV of the Fermi level it is lowest (0.24) at −0.95 eV."]}, "run_times": {"this_property": ["Our DFT code, r²SCAN single point with density of states, 2 runs (10 atoms, 200 k-points, 1,215-point k-mesh for the density of states): 17 to 31 s each on 16 vCPUs.", "Of these, the runs added for the analysis of the shells (methods run: r²SCAN) used 8.3 vCPU-minutes.", "Of these, the runs added for the analysis of the Fermi level (methods run: r²SCAN) used 4.5 vCPU-minutes.", "A calculation may also rest on runs that weren't added for it."]}}